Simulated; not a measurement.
{"title": "Ga in place of Al, by its depth in AlSb(110)", "sort": "surface segregation", "process": "epitaxy on AlSb from the vapour, or its doping, pretreatment or contamination", "equation": "Ga (deep) + Al (shallow) → Ga (shallow) + Al (deep)", "surface": "AlSb(110): unreconstructed, and the face of cleavage rather than the usual one of growth. It is clean.", "series": [{"series": "surface segregation, as the crystal changes (dopant: Ga; its sublattice: cation sites; face: (110); cover: none)", "what_changes": "the crystal", "here": "AlSb"}, {"series": "surface segregation, as the dopant changes (its sublattice: cation sites; crystal: AlSb; face: (110); cover: none)", "what_changes": "the dopant", "here": "Ga"}], "method": {"slab": "The slab has 9 atomic layers, and was built at the bulk's r²SCAN+rVV10 lattice constants. Its lowest layer is held, as is the underside's ending of H. The top's reconstruction and cover were chosen, and weren't tested against others. The dopant was relaxed from the lattice's sites. No other form, such as an interstitial, was searched for. For this record DFT relaxed all but the 24 held atoms of the slab's 120 (Al₅₃GaSb₅₄H₁₂), in a periodic cell of 13.06 by 12.32 Å at 90° (1.61 nm²) that is 32.5 Å high.", "dft": "Plane-wave PAW DFT in our DFT code, with a cutoff of 510 eV (around which the plane waves fade out), a 2×2 mesh of k-points shifted from Γ by 0.5 and 0.5 of a step, Gaussian smearing of 0.02 eV and a dipole correction. Structures were converged on r²SCAN+rVV10's own forces, to 0.03 eV/Å unless a doubt says otherwise, by our optimiser, in which a learned potential only chooses the next point. Each energy is then a single point with a search for lower electronic states, magnetic ones included. The values in HSE06-D3(BJ), rev-vdW-DF2, RPBE and ωB97M-V are such single points on r²SCAN+rVV10's structures, and not those methods' own minima or saddles. RPBE has no dispersion term, so can put a state that dispersion binds, as it does a large adsorbed molecule, far too high. The values on a finer k-mesh are single points on the same structures. VASP 6.6.1 repeated r²SCAN+rVV10's single points, with its own PAW datasets and a cutoff of 600 eV.", "search": "Each slab was relaxed by DFT from the built lattice, with no search for rebuilt forms, so a lower form may exist."}, "known_errors": ["This sort of step missed our check against measurements. Against 6 measured segregation enthalpies on Si(001) and Ge(001), r²SCAN+rVV10 was off by 0.29 eV on average (53% of their mean size), and too low in 4. On the same structures the error was 0.30 eV (53%) in HSE06-D3(BJ), 0.26 eV (47%) in rev-vdW-DF2, 0.28 eV (51%) in RPBE. Of 9 differences over 0.3 eV between those cases, r²SCAN+rVV10 had the right sign in 8, and was off by 0.39 eV (72%) on average. The references are all one laboratory's, from growth that may not have reached equilibrium, and no compound was checked.", "On our structures, mostly of non-metals, VASP's single points repeated 133 of r²SCAN+rVV10's barriers to 0.008 eV on average (1% of their mean size), and 159 reaction energies to 0.012 eV (1%). A finer k-mesh moved such values by under 0.01 eV on average (under 1%), and by 0.17 eV at most.", "Segregation energies can depend more on the k-mesh than that average, where the dopant gives a carrier. A dopant can also give its carrier to the surface's own states, and its energy then needn't have levelled off by the deep reference's layer.", "Energies are electronic ones, extrapolated to no smearing, with no zero-point, thermal or entropy terms and no spin–orbit coupling. They hold for this slab and coverage, and the slab's size wasn't varied for this case."], "values": [{"quantity": "segregation energy to the top atomic layer", "definition": "The neutral slab's energy with the Ga atom there, less that with it in the sixth atomic layer, so it's negative where the shallower site is favoured. There is one Ga atom to 161 Å² of the face, so neither state is the dilute bulk's.", "eV": {"r²SCAN+rVV10": -0.16, "HSE06-D3(BJ)": -0.18, "rev-vdW-DF2": -0.19, "RPBE": -0.21, "ωB97M-V": -0.19, "r²SCAN+rVV10 on a finer k-mesh": -0.17, "r²SCAN+rVV10 in VASP": -0.17}, "agreement": "The slab's 4 methods with dispersion agree on the sign, and span 0.03 eV, or 19% of r²SCAN+rVV10's value. RPBE, without dispersion, has the same sign as r²SCAN+rVV10."}, {"quantity": "segregation energy to the second atomic layer", "definition": "As for the value before, at this site.", "eV": {"r²SCAN+rVV10": 0.03, "HSE06-D3(BJ)": 0.04, "rev-vdW-DF2": 0.01, "RPBE": 0.03, "ωB97M-V": 0.03, "r²SCAN+rVV10 on a finer k-mesh": 0.03, "r²SCAN+rVV10 in VASP": 0.03}, "agreement": "The slab's 4 methods with dispersion agree on the sign, and span 0.03 eV."}, {"quantity": "segregation energy to the third atomic layer", "definition": "As for the value before, at this site.", "eV": {"r²SCAN+rVV10": -0.01, "HSE06-D3(BJ)": 0.0, "rev-vdW-DF2": -0.01, "RPBE": -0.01, "ωB97M-V": -0.01, "r²SCAN+rVV10 on a finer k-mesh": -0.01, "r²SCAN+rVV10 in VASP": -0.01}, "agreement": "The slab's 4 methods with dispersion span 0.01 eV."}, {"quantity": "segregation energy to the fourth atomic layer", "definition": "As for the value before, at this site.", "eV": {"r²SCAN+rVV10": 0.0, "HSE06-D3(BJ)": 0.0, "rev-vdW-DF2": 0.0, "RPBE": 0.0, "ωB97M-V": 0.0, "r²SCAN+rVV10 on a finer k-mesh": 0.0, "r²SCAN+rVV10 in VASP": 0.0}, "agreement": "The slab's 4 methods with dispersion span 0.00 eV."}], "states": {"about": "All of these are r²SCAN+rVV10's, unless a key names another method. An atom's number is its place in the cell, and a bonded neighbour is any atom within about 1.3 times the sum of the covalent radii, which at a saddle can be a mere contact. A slab's gap and edges are those of the whole thin slab at its k-points, surface states and underside included, so they aren't the material's own. Those points omit Γ, so they can overstate even the slab's gap, and serve only to compare states. The dipole is the whole cell's, and is positive where its positive end is on top.", "each": [{"state": "Ga in the top atomic layer", "formula": "Al₅₃GaSb₅₄H₁₂", "forms_relaxed_by_dft": 1, "bonded_neighbours_Å": {"Ga8": "Sb20 2.62, Sb5 2.63, Sb4 2.63"}, "bader_charges_e": {"Ga8": 0.36}, "gap_eV": {"r²SCAN+rVV10": 1.29, "HSE06-D3(BJ)": 1.61}, "band_edges_from_the_vacuum_eV": {"r²SCAN+rVV10": {"highest_filled": -5.24, "lowest_empty": -3.95}, "HSE06-D3(BJ)": {"highest_filled": -5.38, "lowest_empty": -3.77}}, "dipole_e_Å": 0.13, "positions_Å": "Sb4 2.19 4.35 25.07; Sb5 6.52 4.35 25.07; Ga8 4.36 5.62 24.28; Sb20 4.35 7.64 22.61"}, {"state": "Ga in the second atomic layer", "formula": "Al₅₃GaSb₅₄H₁₂", "forms_relaxed_by_dft": 1, "bonded_neighbours_Å": {"Ga16": "Sb13 2.66, Sb14 2.66, Sb4 2.68, Sb28 2.68"}, "bader_charges_e": {"Ga16": 0.38}, "gap_eV": {"r²SCAN+rVV10": 1.3, "HSE06-D3(BJ)": 1.62}, "band_edges_from_the_vacuum_eV": {"r²SCAN+rVV10": {"highest_filled": -5.23, "lowest_empty": -3.93}, "HSE06-D3(BJ)": {"highest_filled": -5.38, "lowest_empty": -3.76}}, "dipole_e_Å": 0.13, "positions_Å": "Sb4 2.18 4.31 25.06; Sb13 0.01 1.49 22.61; Sb14 4.35 1.49 22.61; Ga16 2.18 3.03 22.71; Sb28 2.18 4.52 20.49"}, {"state": "Ga in the third atomic layer", "formula": "Al₅₃GaSb₅₄H₁₂", "forms_relaxed_by_dft": 1, "bonded_neighbours_Å": {"Ga32": "Sb44 2.65, Sb28 2.66, Sb29 2.66, Sb20 2.67"}, "bader_charges_e": {"Ga32": 0.39}, "gap_eV": {"r²SCAN+rVV10": 1.29, "HSE06-D3(BJ)": 1.6}, "band_edges_from_the_vacuum_eV": {"r²SCAN+rVV10": {"highest_filled": -5.23, "lowest_empty": -3.95}, "HSE06-D3(BJ)": {"highest_filled": -5.38, "lowest_empty": -3.78}}, "dipole_e_Å": 0.13, "positions_Å": "Sb20 4.35 7.64 22.59; Sb28 2.18 4.53 20.49; Sb29 6.52 4.53 20.49; Ga32 4.35 6.07 20.43; Sb44 4.35 7.61 18.28"}, {"state": "Ga in the fourth atomic layer", "formula": "Al₅₃GaSb₅₄H₁₂", "forms_relaxed_by_dft": 1, "bonded_neighbours_Å": {"Ga40": "Sb37 2.66, Sb38 2.66, Sb28 2.66, Sb52 2.66"}, "bader_charges_e": {"Ga40": 0.41}, "gap_eV": {"r²SCAN+rVV10": 1.28, "HSE06-D3(BJ)": 1.6}, "band_edges_from_the_vacuum_eV": {"r²SCAN+rVV10": {"highest_filled": -5.23, "lowest_empty": -3.95}, "HSE06-D3(BJ)": {"highest_filled": -5.38, "lowest_empty": -3.78}}, "dipole_e_Å": 0.13, "positions_Å": "Sb28 2.18 4.51 20.48; Sb37 0.01 1.46 18.27; Sb38 4.35 1.46 18.27; Ga40 2.18 3.00 18.29; Sb52 2.18 4.52 16.11"}, {"state": "Ga in the sixth atomic layer", "formula": "Al₅₃GaSb₅₄H₁₂", "forms_relaxed_by_dft": 1, "bonded_neighbours_Å": {"Ga64": "Sb61 2.65, Sb62 2.65, Sb52 2.66, Sb76 2.66"}, "bader_charges_e": {"Ga64": 0.41}, "gap_eV": {"r²SCAN+rVV10": 1.28, "HSE06-D3(BJ)": 1.6}, "band_edges_from_the_vacuum_eV": {"r²SCAN+rVV10": {"highest_filled": -5.23, "lowest_empty": -3.95}, "HSE06-D3(BJ)": {"highest_filled": -5.38, "lowest_empty": -3.78}}, "dipole_e_Å": 0.13, "positions_Å": "Sb52 2.18 4.52 16.09; Sb61 0.01 1.46 13.93; Sb62 4.35 1.46 13.93; Ga64 2.18 2.99 13.92; Sb76 2.18 4.52 11.74"}]}, "run_times": ["r²SCAN+rVV10 relaxation in our DFT code, with the learned potential PET-MAD choosing the steps, 5 runs (120 atoms): 140 to 484 s each on 16 vCPUs (AMD EPYC, Intel Xeon).", "r²SCAN+rVV10 single point in our DFT code, with a search for lower electronic states, 5 runs (120 atoms): 198 to 842 s each on 16 vCPUs (AMD EPYC, AMD EPYC 9755, Intel Xeon).", "rev-vdW-DF2 single point in our DFT code, with a search for lower electronic states, 5 runs (120 atoms): 162 to 373 s each on 16 vCPUs (AMD EPYC, AMD EPYC 9755, Intel Xeon).", "RPBE single point in our DFT code, with a search for lower electronic states, 5 runs (120 atoms): 148 to 344 s each on 16 vCPUs (AMD EPYC, AMD EPYC 9755, Intel Xeon).", "HSE06-D3(BJ) single point in our DFT code, with a search for lower electronic states, 5 runs (120 atoms): 635 to 1,456 s each on 32 vCPUs (AMD EPYC, Intel Xeon).", "ωB97M-V single point in our DFT code, with a search for lower electronic states, 5 runs (120 atoms): 2,269 to 6,388 s each on 32 vCPUs (AMD EPYC, Intel Xeon).", "r²SCAN+rVV10 single point in our DFT code, with a search for lower electronic states, 5 runs (120 atoms): 233 to 780 s each on 32 vCPUs (AMD EPYC, Intel Xeon)."]}